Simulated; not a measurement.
{"property": "core-level binding energies and their shifts (XPS)", "surface": "bare In₀.₅Ga₀.₅As(110)", "species": "AsH3 (arsine), adsorbed whole. Its As is bonded to 1 Ga of the surface.", "structure_from": "r²SCAN+rVV10 in our DFT code relaxed it, after a search with a learned potential. It's the lowest structure found in which the adsorbate stays whole, and its reactions, which may lead lower, weren't searched for. In that functional it lies at -0.64 eV from the clean slab and the free adsorbate.", "series": ["Core levels after adsorption of the hydrides of Ge, As, Se and Br on bare In₀.₅Ga₀.₅As(110), changing the element", "Core levels after adsorption of the hydrides of group 15 on bare In₀.₅Ga₀.₅As(110), changing the element", "Core levels after adsorption of AsH3 on the bare (110) faces of zinc-blende semiconductors, changing the compound"], "slab": "The slab was cut from the bulk crystal, with 5 atomic layers and a bare, relaxed back. The lowest 2 are held. Here its cell has 31 As, 15 In, 15 Ga and 3 H in all, on 1.46 nm², which makes 0.69 of the added species per nm². The alloy is modelled as ordered, with alternate cube planes of In and Ga, so that the two alternate along the face's chains.", "definition": "A binding energy is the energy that takes one electron out of that atom's core shell, with the other electrons relaxed and the nuclei held, as in the main line of an X-ray photoelectron spectrum (XPS). It counts from the clean face's vacuum level, with the substrate's own lines held where they are on the clean face, as spectra are aligned in practice. A measured spectrum counts from the sample's Fermi level, and so lies several eV lower, so it's the distances between the lines here, the substrate's included, that compare with one. A shift is this line less the other, so that a positive one is a higher binding energy. Its initial-state part is the change in the depth of the shell's Kohn–Sham level without a hole, and its final-state part is the rest, which is negative where the hole is better screened. Satellites, multiplets and vibrations are left out.", "method": "Plane-wave PAW DFT in VASP 6.6.1, in r²SCAN, HSE06 and PBEsol, all on that one structure, with a cutoff of 450 eV, real-space projectors, Gaussian smearing of 0.05 eV, a shifted 2×2 mesh, and the Coulomb kernel cut off across the vacuum. The PAW files are As_GW, In_d, Ga_d and H. Each energy is the difference of two self-consistent total energies, with and without the hole (ΔSCF). The hole is spherical and has no spin, and the rest of the core is frozen. The runs have no spin. The electron leaves the slab. Our own classical correction turns the thin slab, with a hole in every cell, into a thick solid with one hole. It treats the hole as a charge in a layered dielectric (after Komsa and Pasquarello, Phys. Rev. Lett. 110, 095505, 2013), whose permittivity is the slab's own answer to a field in r²SCAN. With a hole the bands' fillings are held, with few or no empty bands, so VASP's warnings of too few bands and of their order are expected. The energy is minimised until a step gains under 3 meV, or for at most 16 steps (twice, if those still gain over 30), in PBEsol from the ground state's orbitals, and then in each other functional from the last one's. That aims at the state which grows out of the ground state, though where the hole pulls an empty level down, electrons can drift into it. HSE06 took one point of that mesh, plus r²SCAN's change from there to the whole mesh. Charges are Bader's, from critic2, and count the hole's own. They're only a rough guide to a shift, since a hole makes its atom's basin swell, and the border between two atoms of one element moves easily. So a species' gain of Bader electrons overstates what the hole draws from the slab, most of all where its atom is bonded to the surface. A bond here is a distance within about 0.4 Å of the sum of two covalent radii.", "scale": "The calculation gives only differences, so each functional is made to match one measured line of each element, which no shift depends on: As 3d5/2 at 41.7 eV from the Fermi level in arsenic (as given by the X-Ray Data Booklet), with HSE06 made to match r²SCAN on AsH3 gas instead; Ga 2p3/2 at 1116.4 eV from the Fermi level in gallium (as given by the X-Ray Data Booklet), with HSE06 made to match r²SCAN on GaMe3 gas instead; In 3d5/2 at 443.9 eV from the Fermi level in indium (as given by the X-Ray Data Booklet), with HSE06 made to match r²SCAN on InMe3 gas instead. ", "known_errors": "Our lab check was on bare and ended faces of Si, Ge, diamond and SiC, small organic molecules on Si and Ge, and bare III–V faces. r²SCAN missed 31 measured shifts between two lines of one element in one sample by 0.12 eV on average, or 25% of their mean size (HSE06 by 0.12 eV and PBEsol by 0.14 eV), and by 0.6 at most, and had the right sign in 24 of the 25 of 0.2 eV or more. It missed 6 distances between lines of unlike elements by 0.17 eV on average, or 0.06% (HSE06 by 0.16 eV and PBEsol by 0.24 eV), and by 0.3 at most. In a change of those from one species or surface to another it missed by 0.23 eV, or 25% of the changes' mean size. That met our own marks. It had no case like this one, with such a species on this sort of substrate, so these values' errors may be larger. The scale of As, Ga and In is set in a metallic crystal, and carries over to other materials less well. On such scales r²SCAN's binding energies of gases were off from measurements by -0.1 to +0.1 eV for Sn, -1.2 to -0.3 eV for Ti, -1.1 to -0.3 eV for Cr, +0.3 to +0.4 eV for Fe and +0.2 to +0.9 eV for Co (at most 0.3%), and no other element was tested. A distance between such a line and another element's has that error too, and shifts between like compounds should be surer. On the molecules by which we chose the PAW files, r²SCAN's shifts differed on average from those of all-electron PySCF, whose whole core relaxes, by 0.07 eV for As (3%; 3 molecules; 0.03 eV in the final-state part alone), 0.04 eV for Ga (2%; 4 molecules; 0.29 eV in the final-state part alone) and 0.04 eV for In (2%; 3 molecules; 0.08 eV in the final-state part alone). In tests on a few insulators and semiconductors, a line moved by 0.03 eV on average and 0.16 at most with the holes twice as far apart, at the same coverage (21 holes, in PBEsol); by 0.03 eV on average and 0.10 at most with a thicker slab (9 holes, in PBEsol); by 0.01 eV on average and 0.08 at most with a finer k-mesh (15 holes, in PBEsol); by 0.03 eV on average and 0.13 at most with a cutoff of 600 eV and exact projectors (9 holes, in r²SCAN). Between our thin slabs of one compound, the distance of the substrate's own lines from each other varies by up to about 0.4 eV (0.7 in SrTiO₃). No shift of a surface species from a free molecule was checked against measurements, and such a one also has the error of the face's vacuum level. The lines are for this coverage, and include the field of the species in the other cells. In three PBEsol tests outside metals, a quarter of the coverage moved a line by 0.14 to 0.37 eV, or 14 to 27% of the species' change to the vacuum level. A line also depends on its structure: bonds 0.02 Å shorter moved one molecule's Hf 4f by 0.22 eV.", "substrate": {"about": "Its own lines are of a hole on one atom near the clean slab's middle, which is only 4 Å under its outermost atoms, moved by their initial-state shifts to the mean of that element's atoms there.", "binding_energy_eV": {"In 3d5/2": {"r²SCAN": 449.01, "HSE06": 448.97, "PBEsol": 448.91}, "Ga 2p3/2": {"r²SCAN": 1121.79, "HSE06": 1121.81, "PBEsol": 1121.62}, "As 3d5/2": {"r²SCAN": 45.48, "HSE06": 45.52, "PBEsol": 45.56}}, "electronic_permittivity_in_the_slab's_middle_in_r²SCAN": 12.3, "change_of_the_vacuum_level_from_the_clean_face's_in_r²SCAN_eV": -0.42}, "lines": [{"line": "As 3d5/2", "atom": "As1", "which_is": "As in AsH3, bonded to 3 H, and to Ga of the surface", "atoms_like_it_with_itself": 1, "bond_lengths_ang": {"H": [1.5, 1.5, 1.51], "surface Ga": [2.64]}, "height_over_the_clean_face's_outermost_heavy_atom_ang": 1.6, "binding_energy_eV": {"r²SCAN": 48.0, "HSE06": 48.03, "PBEsol": 47.82}, "shifts": [{"from": "the substrate's own line", "eV": {"r²SCAN": 2.53, "HSE06": 2.5, "PBEsol": 2.26}, "initial-state_part_in_r²SCAN_eV": 1.27, "final-state_part_in_r²SCAN_eV": 1.26}, {"from": "free AsH3's As bonded to 3 H", "eV": {"r²SCAN": -0.94, "HSE06": -0.92, "PBEsol": -1.08}, "initial-state_part_in_r²SCAN_eV": 1.56, "final-state_part_in_r²SCAN_eV": -2.5}], "in_r²SCAN": {"bader_charge_without_and_with_the_hole_e": [0.69, 0.45], "species'_gain_of_bader_electrons_with_the_hole": 0.38, "correction_for_the_hole's_images_already_included_eV": 2.23}}, {"line": "Ga 2p3/2", "atom": "Ga2", "which_is": "surface Ga bonded to 3 As, and to As of the species", "atoms_like_it_with_itself": 1, "bond_lengths_ang": {"As": [2.45, 2.46, 2.46], "species As": [2.64]}, "height_over_the_clean_face's_outermost_heavy_atom_ang": -0.6, "binding_energy_eV": {"r²SCAN": 1121.9, "HSE06": 1121.93, "PBEsol": 1121.74}, "shifts": [{"from": "the substrate's own line", "eV": {"r²SCAN": 0.11, "HSE06": 0.12, "PBEsol": 0.12}, "initial-state_part_in_r²SCAN_eV": -0.05, "final-state_part_in_r²SCAN_eV": 0.16}], "in_r²SCAN": {"bader_charge_without_and_with_the_hole_e": [0.68, 0.59], "correction_for_the_hole's_images_already_included_eV": 2.0}}], "agreement_of_the_functionals": {"shifts_whose_sign_they_agree_on": 3, "shifts_whose_sign_they_disagree_on": 0, "their_mean_span": "0.15 eV, or 12% of the shifts' mean size"}, "clean_face's_top_atoms'_binding_energies_in_r²SCAN_eV": ["As bonded to Ga and 2 In, 0.0 Å deep: 45.30", "Ga bonded to 3 As, 0.8 Å deep: 1121.99", "As bonded to 2 Ga and In, 0.2 Å deep: 45.30"], "structure": {"about": "In Å, with z along the outward normal. The atoms with lines are numbered, and the rest of the species and the slab's nearest atoms follow.", "cell_ang": [[10.16, 0.0, 0.0], [-0.061, 14.347, 0.0], [0.0, 0.0, 22.0]], "atoms": ["As1 0.00 0.00 0.00", "Ga2 0.61 1.27 -2.22", "H -1.36 -0.59 0.27", "H 0.85 -1.11 0.54", "H 0.08 0.92 1.19", "As -0.38 -0.17 -3.94", "As 3.03 1.40 -1.76", "As -0.33 3.45 -1.57", "As -3.69 -1.35 -1.60", "As -0.37 -3.40 -1.78"]}, "run_times": ["the ground state of a slab in VASP, in PBEsol and then r²SCAN, with its answer to a field (64 atoms): 1,293 s on 16 vCPUs (AMD EPYC).", "the ground state of a slab in VASP, in PBEsol and then r²SCAN and then HSE06 (64 atoms): 1,321 s on 16 vCPUs (AMD EPYC).", "a core hole of a slab in VASP, in PBEsol and then r²SCAN, 2 runs (64 atoms): 489 to 540 s each on 16 vCPUs (AMD EPYC).", "a core hole of a slab in VASP, in PBEsol and then r²SCAN and then HSE06, 2 runs (64 atoms): 792 to 953 s each on 16 vCPUs (Intel Xeon)."]}